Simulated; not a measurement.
{"material": "amorphous SiO₂/largely crystalline HfO₂ with an oxide layer of 75% Li and 25% Th", "family": "dipole layers between amorphous silica and largely crystalline hafnia", "design": {"dopant": "Th", "codopant": "Li", "share": 75}, "added_cations_1e14_per_cm2": {"Li": 5.44, "Th": 1.81}, "method": "Learned potentials made this structure. NEP89 quenched the two films, and PET-MAD relaxed them, and then, with every mass set to 25 u, melted the middle of the stack at 5000 K, held it at 3200 K for 4.5 ps, cooled it to 1400 K in 9 ps and then to 100 K, and relaxed it. r²SCAN at 500 eV (PAW, Γ point, dipole correction) then relaxed it for up to 12 steps, towards 0.12 eV/Å. Atoms tagged 0 stayed where the potentials put them, and those tagged 2 moved as one body. The undoped stacks' and crystalline oxides' values were calculated beforehand in the DFT code, with the same PAW files. A threshold shift is the vacuum step of a blank, which is the same stack with a layer of HfO₂, less this stack's.", "check_against_measurements": "This method missed its check: for six elements, differences between mean shifts were 0.32 V off, where 0.25 was allowed and predicting no change gives 0.44. That supports a large change's direction, and not its size. The other quantities are unchecked. No measured shift was compared for Li. No measured shift was compared for Th.", "limits": "There is no silicon channel, gate metal or fixed charge, and the layer was put at the interface by hand. The potentials have no explicit long-range electrostatics. PET-MAD's energies favour large dipoles more than r²SCAN's do, so it probably exaggerates differences between layers. The slab's free faces can set its gap. The melt's height is fixed by an assumed volume for each oxide, which the added thickness mostly repeats.", "note": "This is one small glass. Its step scatters from glass to glass by 0.6 to 1.2 V, depending on the layer, so only the mean of many is a prediction. A state's shares are as the DFT code divides it among the atoms, and another division would give other shares.", "zero_of_the_shifts": "The blank only adds HfO₂ to HfO₂, which should shift nothing, yet its vacuum step lies 0.26 ± 0.05 V from that of the stack with no layer, for an unknown cause. So the zero of these shifts is unsure by about that much, and those from the blank were mostly more negative than the measured ones.", "threshold_shift_of_all_cells_V": {"mean": -0.895, "standard_error": 0.072, "cells": 128, "mean_from_the_stack_with_no_layer": -0.631}, "r2SCAN": {"vacuum_step_hafnia_less_silica_eV": -1.146, "slab_gap_eV": 4.5, "highest_filled_state_shares": {"O": 0.95, "Si": 0.0, "Hf": 0.04, "Li": 0.0, "Th": 0.0}, "lowest_empty_state_shares": {"O": 0.54, "Si": 0.07, "Hf": 0.15, "Li": 0.08, "Th": 0.15}, "threshold_shift_V": -0.131, "largest_force_left_eV_per_angstrom": 0.41, "dopants": {"Li": {"effective_coordination_number": 2.91, "oxygen_bond_angstrom": 1.918, "share_of_its_oxygens_on_Si": 0.6, "share_of_its_oxygens_on_Hf": 0.53}, "Th": {"effective_coordination_number": 5.24, "oxygen_bond_angstrom": 2.305, "share_of_its_oxygens_on_Si": 0.5, "share_of_its_oxygens_on_Hf": 0.5}}, "Si_O_Si_bridges": 43, "oxygens_on_one_Si": 10, "O_O_bonds": 0}, "structure_from_the_learned_potentials": {"cell_angstrom": [10.5, 10.5, 28.0], "elements": "O O O O O O Si O Si Si Si O O O O O Si Si Si O O O O O O Si Si Si O O O Si O O O O Si O O O O Si O O O O Si Si O O Si Si O O Si O O O O O Si Si Si Si O O O Si O O O Si O O Hf O O Hf Hf Hf O O O Hf O O O O Hf O O O Hf O O Hf O O O O Hf O Hf O O Hf O O O O O O Hf Hf Hf O Hf Hf O O O Hf Hf O Hf O O O Hf O Hf O O O O O O O O Hf Hf O O Hf O Li O O O O Li Li Th O Li Li O Th Li", "tags": "010001100100101110101101100111011110100001101111011100001100000110101010222211121121122122122121222111221222211122111111122211121211212121222211111111111111111", "positions_angstrom": [[2.609, 7.785, 8.402], [6.702, 8.49, 11.794], [5.663, 5.964, 8.618], [4.306, 8.141, 6.453], [8.296, 1.01, 6.29], [9.006, 9.057, 10.342], [7.19, 1.605, 13.836], [8.242, 5.737, 7.614], [5.286, 4.387, 8.552], [8.872, 6.793, 14.105], [10.488, 8.053, 6.567], [6.395, 3.799, 7.543], [6.081, 2.749, 14.271], [2.153, 3.563, 5.833], [5.255, 3.928, 10.039], [0.974, 9.685, 9.791], [3.483, 6.125, 13.107], [8.825, 5.439, 6.127], [1.266, 8.135, 9.264], [3.838, 4.085, 7.89], [4.181, 1.327, 9.639], [1.85, 5.782, 12.88], [0.274, 1.742, 6.123], [9.798, 3.454, 10.526], [4.405, 10.003, 12.087], [6.728, 1.001, 6.62], [0.624, 3.317, 6.368], [4.661, 3.254, 13.622], [7.751, 6.875, 9.938], [7.776, 1.011, 15.186], [6.477, 1.127, 8.248], [5.44, 0.469, 9.238], [6.775, 4.74, 12.245], [6.429, 0.124, 10.458], [7.342, 2.639, 10.723], [6.797, 8.0, 7.637], [0.704, 3.485, 9.583], [1.538, 8.068, 6.049], [9.853, 0.628, 8.318], [2.889, 5.972, 6.378], [6.051, 10.086, 6.196], [2.019, 5.928, 11.213], [1.463, 2.131, 9.942], [4.785, 4.361, 5.473], [4.386, 4.862, 13.753], [1.557, 4.706, 10.275], [6.179, 3.629, 11.294], [9.926, 10.316, 9.782], [9.567, 6.902, 5.829], [9.518, 0.913, 10.912], [5.984, 9.948, 11.824], [8.103, 7.925, 11.132], [9.976, 4.324, 5.798], [4.895, 9.647, 8.518], [7.15, 6.618, 8.431], [6.222, 2.207, 5.636], [1.284, 7.24, 10.606], [8.764, 7.266, 12.497], [7.487, 4.775, 5.364], [0.604, 3.731, 7.922], [3.409, 4.463, 6.356], [5.507, 8.925, 7.199], [6.265, 3.812, 5.922], [8.835, 2.329, 11.237], [3.654, 6.117, 11.431], [0.049, 7.833, 8.219], [9.705, 7.802, 15.075], [2.859, 7.511, 6.818], [7.393, 6.497, 14.841], [9.984, 9.557, 6.218], [6.61, 0.322, 13.057], [9.77, 0.587, 6.711], [8.998, 3.595, 20.622], [2.005, 8.846, 20.629], [7.249, 10.26, 21.107], [3.749, 1.2, 22.636], [0.276, 4.752, 18.864], [3.872, 0.677, 17.308], [2.02, 3.389, 18.455], [5.5, 2.347, 22.21], [5.411, 4.696, 16.915], [2.294, 7.325, 16.671], [3.754, 8.891, 22.587], [0.267, 0.795, 17.405], [7.278, 2.26, 18.744], [2.002, 6.124, 20.819], [7.251, 6.451, 22.631], [2.166, 4.714, 16.854], [7.25, 5.01, 21.106], [2.001, 3.596, 20.624], [8.86, 5.004, 16.926], [5.504, 3.593, 20.623], [3.75, 10.259, 21.11], [7.452, 7.482, 18.166], [9.0, 8.844, 20.625], [7.009, 5.959, 16.883], [0.252, 6.45, 22.633], [5.499, 0.872, 20.821], [7.251, 1.201, 22.632], [5.326, 7.232, 16.868], [2.081, 1.049, 14.75], [2.097, 1.963, 16.741], [9.0, 2.348, 22.207], [3.752, 3.642, 22.581], [3.709, 7.441, 18.807], [2.003, 7.595, 22.211], [2.001, 0.874, 20.821], [0.25, 1.202, 22.634], [3.752, 6.449, 22.632], [3.73, 2.22, 18.715], [3.561, 10.391, 15.284], [3.749, 4.746, 18.974], [0.251, 10.261, 21.11], [3.751, 5.01, 21.105], [9.006, 8.712, 18.574], [9.02, 10.029, 17.086], [5.519, 3.333, 18.491], [3.76, 6.005, 17.37], [7.189, 4.79, 18.877], [3.854, 9.948, 18.941], [3.281, 2.485, 13.911], [5.501, 7.596, 22.207], [2.001, 2.347, 22.209], [0.25, 8.892, 22.585], [5.533, 8.591, 18.459], [4.948, 2.775, 12.074], [5.514, 1.93, 16.958], [9.0, 0.871, 20.819], [1.951, 8.53, 18.482], [5.499, 8.844, 20.622], [7.283, 0.861, 17.271], [7.252, 9.97, 18.987], [5.501, 6.122, 20.817], [0.228, 9.942, 19.042], [7.248, 8.893, 22.582], [1.651, 0.499, 12.919], [7.251, 3.644, 22.583], [5.63, 9.965, 17.031], [0.248, 3.643, 22.58], [0.25, 5.011, 21.106], [9.001, 7.596, 22.21], [9.002, 6.123, 20.819], [0.2, 0.707, 15.325], [9.026, 3.577, 18.489], [9.106, 2.154, 17.033], [4.627, 9.62, 13.977], [1.95, 10.015, 17.217], [9.674, 5.388, 14.228], [8.488, 2.334, 12.947], [0.368, 2.247, 18.783], [9.48, 9.699, 15.229], [8.394, 4.398, 13.188], [2.903, 1.272, 11.379], [3.925, 7.397, 13.927], [6.13, 6.08, 13.435], [3.185, 8.359, 15.359], [0.112, 7.535, 18.112], [0.333, 6.021, 16.342], [9.386, 1.986, 15.183]]}, "structure_after_r2SCAN": {"cell_angstrom": [10.5, 10.5, 28.0], "elements": "O O O O O O Si O Si Si Si O O O O O Si Si Si O O O O O O Si Si Si O O O Si O O O O Si O O O O Si O O O O Si Si O O Si Si O O Si O O O O O Si Si Si Si O O O Si O O O Si O O Hf O O Hf Hf Hf O O O Hf O O O O Hf O O O Hf O O Hf O O O O Hf O Hf O O Hf O O O O O O Hf Hf Hf O Hf Hf O O O Hf Hf O Hf O O O Hf O Hf O O O O O O O O Hf Hf O O Hf O Li O O O O Li Li Th O Li Li O Th Li", "tags": "010001100100101110101101100111011110100001101111011100001100000110101010222211121121122122122121222111221222211122111111122211121211212121222211111111111111111", "positions_angstrom": [[2.609, 7.785, 8.402], [6.834, 8.406, 11.879], [5.663, 5.964, 8.618], [4.306, 8.141, 6.453], [8.296, 1.01, 6.29], [9.07, 9.028, 10.326], [7.275, 1.546, 13.767], [8.242, 5.737, 7.614], [5.286, 4.387, 8.552], [9.13, 6.596, 13.954], [10.488, 8.053, 6.567], [6.395, 3.799, 7.543], [6.181, 2.7, 14.228], [2.153, 3.563, 5.833], [5.31, 3.932, 10.036], [1.014, 9.671, 9.764], [3.552, 6.054, 12.985], [8.825, 5.439, 6.127], [1.271, 8.118, 9.262], [3.838, 4.085, 7.89], [4.342, 1.363, 9.663], [1.941, 5.627, 12.793], [0.274, 1.742, 6.123], [9.851, 3.424, 10.505], [4.492, 9.921, 11.802], [6.728, 1.001, 6.62], [0.624, 3.317, 6.368], [4.777, 3.211, 13.546], [7.778, 6.861, 9.917], [7.964, 0.89, 15.029], [6.477, 1.127, 8.248], [5.532, 0.403, 9.269], [6.927, 4.653, 12.167], [6.6, -0.059, 10.378], [7.41, 2.543, 10.615], [6.797, 8.0, 7.637], [0.739, 3.456, 9.553], [1.538, 8.068, 6.049], [9.853, 0.628, 8.318], [2.889, 5.972, 6.378], [6.051, 10.086, 6.196], [2.063, 5.885, 11.144], [1.503, 2.1, 9.88], [4.785, 4.361, 5.473], [4.499, 4.832, 13.634], [1.598, 4.682, 10.205], [6.295, 3.566, 11.218], [9.971, 10.297, 9.766], [9.567, 6.902, 5.829], [9.612, 0.885, 10.917], [6.091, 9.857, 11.786], [8.204, 7.872, 11.115], [9.976, 4.324, 5.798], [4.895, 9.647, 8.518], [7.15, 6.618, 8.431], [6.222, 2.207, 5.636], [1.301, 7.212, 10.602], [8.958, 7.159, 12.389], [7.487, 4.775, 5.364], [0.604, 3.731, 7.922], [3.409, 4.463, 6.356], [5.507, 8.925, 7.199], [6.265, 3.812, 5.922], [8.891, 2.291, 11.192], [3.695, 6.108, 11.317], [0.049, 7.833, 8.219], [9.978, 7.571, 14.938], [2.859, 7.511, 6.818], [7.658, 6.254, 14.678], [9.984, 9.557, 6.218], [6.662, 0.356, 12.921], [9.77, 0.587, 6.711], [9.32, 3.331, 20.399], [2.327, 8.582, 20.406], [7.57, 9.996, 20.884], [4.07, 0.936, 22.413], [0.601, 4.499, 18.628], [4.202, 0.421, 17.103], [2.324, 3.126, 18.253], [5.822, 2.083, 21.987], [5.721, 4.434, 16.704], [2.586, 7.045, 16.493], [4.075, 8.627, 22.364], [0.558, 0.544, 17.205], [7.598, 2.016, 18.545], [2.323, 5.86, 20.596], [7.573, 6.186, 22.408], [2.486, 4.43, 16.628], [7.572, 4.746, 20.882], [2.322, 3.332, 20.401], [9.166, 4.732, 16.714], [5.825, 3.329, 20.4], [4.071, 9.995, 20.887], [7.756, 7.232, 17.968], [9.322, 8.58, 20.402], [7.318, 5.692, 16.718], [0.573, 6.186, 22.41], [5.82, 0.608, 20.598], [7.572, 0.937, 22.408], [5.63, 6.965, 16.674], [2.364, 0.898, 14.643], [2.371, 1.706, 16.598], [9.321, 2.083, 21.984], [4.073, 3.378, 22.358], [4.016, 7.174, 18.608], [2.324, 7.331, 21.988], [2.322, 0.61, 20.598], [0.571, 0.938, 22.411], [4.074, 6.184, 22.409], [4.037, 1.953, 18.51], [3.868, 10.262, 15.062], [4.068, 4.48, 18.757], [0.572, 9.997, 20.886], [4.072, 4.746, 20.882], [9.317, 8.458, 18.35], [9.317, 9.776, 16.855], [5.821, 3.08, 18.282], [4.063, 5.744, 17.165], [7.491, 4.544, 18.661], [4.129, 9.674, 18.718], [3.356, 2.459, 13.76], [5.823, 7.332, 21.984], [2.322, 2.083, 21.986], [0.571, 8.628, 22.362], [5.843, 8.32, 18.251], [5.086, 2.71, 12.019], [5.823, 1.671, 16.782], [9.322, 0.607, 20.596], [2.257, 8.277, 18.267], [5.82, 8.58, 20.399], [7.584, 0.606, 17.094], [7.576, 9.715, 18.775], [5.823, 5.858, 20.594], [0.543, 9.682, 18.811], [7.569, 8.629, 22.358], [2.063, 0.134, 12.857], [7.572, 3.38, 22.36], [5.932, 9.702, 16.847], [0.569, 3.379, 22.357], [0.572, 4.747, 20.883], [9.323, 7.332, 21.987], [9.323, 5.859, 20.596], [0.47, 0.508, 15.113], [9.347, 3.319, 18.27], [9.432, 1.894, 16.84], [3.611, 9.134, 13.172], [2.244, 9.705, 16.935], [9.912, 5.182, 14.03], [8.55, 2.301, 12.876], [0.67, 1.979, 18.602], [9.778, 9.467, 15.002], [8.437, 4.258, 13.246], [3.01, 1.312, 11.308], [3.842, 7.371, 13.79], [6.339, 6.067, 13.3], [3.482, 8.304, 15.387], [0.409, 7.277, 17.899], [0.646, 5.764, 16.142], [9.625, 1.763, 14.989]]}, "run_times": ["melt and quench of 2 cells with the learned potential PET-MAD, 64 runs (159 atoms): 2,558 to 6,768 s each on 4 vCPUs (AMD EPYC, Intel Xeon).", "r²SCAN relaxation, 128 runs (159 atoms): 116 to 1,027 s each on 16 vCPUs (AMD EPYC, Intel Xeon).", "HSE06 single point, 4 runs (159 atoms): 545 to 753 s each on 16 vCPUs (Intel Xeon)."]}